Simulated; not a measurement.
{"series": "The residual resistivity of amorphous Hf–Si", "what_changes": "the share of Si", "about": "These values are gathered from the members' own records, and the series may have further members that aren't given here. A pair of members is compared in the methods that have both. The methods disagree on it if two put it in opposite orders, each by more than any stated margin, and it's otherwise too close to tell if one is within that margin. Signs are counted likewise. A percentage is null where the mean size is within the margin. Agreement between methods doesn't show that they're right.", "quantities": [{"quantity": "the residual resistivity, in µΩ·cm", "methods_and_checks": ["The Kubo–Greenwood formula on plane-wave DFT in VASP, with our own extrapolation from an added scattering rate η to none, in three glasses of about 140 atoms that a learned potential quenched, with their atoms at rest after relaxations by a learned potential and then PBEsol. The cells' scatter leaves a value unsure by several per cent or more, in all the methods alike, so close members' order is unsure. We haven't tested the size of the glass's cell, or the speed of its quench. This method missed its lab check on glasses. r²SCAN (or PBEsol, for one with moments) was off by a factor of 1.5 on average, where our limit for passing is 1.35, against the measured resistivities of 14 amorphous alloys of transition metals with Si, Al or N. It was too low for 12 of them, and sevenfold too low for the richest in Si. It also put two of Ti with Si in the wrong order, among three pairs that differ only in composition. All were of two elements, only one had N, and none had Cu, Ru, Rh, Ir, B, C, O or two transition metals."], "members": [{"member": "33.3 at.% Si", "note": "A relaxation stopped early, with forces of up to 0.10 eV/Å and pressures of up to 0.1 GPa.", "r²SCAN": 205.0, "PBEsol": 191.0, "LDA": 188.0}, {"member": "50.0 at.% Si", "r²SCAN": 198.0, "PBEsol": 194.0, "LDA": 195.0}, {"member": "66.7 at.% Si", "note": "In our lab check, glasses with 65% of Si or more came out too low, by up to sevenfold.", "r²SCAN": 163.0, "PBEsol": 156.0, "LDA": 157.0}], "agreement": {"margin": 10.0, "all methods": {"on_each_member's_sign": {"agree": 3, "disagree": 0}, "on_each_pair's_order": {"agree": 2, "disagree": 0, "too_close_to_tell": 1}}, "PBEsol against r²SCAN": {"on_each_member's_sign": {"agree": 3, "disagree": 0}, "on_each_pair's_order": {"agree": 2, "disagree": 0, "too_close_to_tell": 1}, "mean_difference": -8.33, "mean_absolute_difference_as_percent_of_the_mean_size": 4.4, "mean_absolute_difference_in_changes_between_members_as_percent_of_their_mean_size": 23.8}, "LDA against r²SCAN": {"on_each_member's_sign": {"agree": 3, "disagree": 0}, "on_each_pair's_order": {"agree": 2, "disagree": 0, "too_close_to_tell": 1}, "mean_difference": -8.67, "mean_absolute_difference_as_percent_of_the_mean_size": 4.6, "mean_absolute_difference_in_changes_between_members_as_percent_of_their_mean_size": 33.3}}}]}